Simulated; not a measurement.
{"formula": "InGeF5", "space_group": "Immm", "property": "electric field gradients and quadrupole couplings", "method": {"name": "r²SCAN", "program": "dft", "known_error": "In our tests on 74 crystals, 83 quadrupole couplings of various elements lay typically 10% from the measured ones, and within 25% four times in five, though small ones can be far off."}, "notes": ["The gradients are for atoms at rest. Vzz is the tensor's principal value of largest size. A coupling is the size of eQVzz/h, for the isotope's tabulated quadrupole moment Q (Stone, IAEA, INDC(NDS)-0833, 2021). A site's number counts its element's sites in the structure's order.", "Spin–orbit coupling is left out, which can move the gradients at and beside In. In our tests it moved some heavy elements' by next to nothing, and Bi's in Bi₂Se₃ by over half.", "The remaining notes are on the crystal's structure and ground state.", "The gap of a halide in r²SCAN is typically 25 to 35% too narrow, by our tests."], "values": {"sites": {"In": {"Vzz_1e21_V_per_m2": 1.61, "asymmetry": 0.79, "Vzz_axis": "along a (towards a neighbouring F)", "isotope": "115In", "quadrupole_coupling_size_MHz": 30.0, "highest_NQR_line_MHz": 4.74}, "Ge": {"Vzz_1e21_V_per_m2": -9.05, "asymmetry": 0.52, "isotope": "73Ge", "quadrupole_coupling_size_MHz": 42.9, "highest_NQR_line_MHz": 6.99}, "F1": {"Vzz_1e21_V_per_m2": 12.4, "asymmetry": 0.17}, "F2": {"Vzz_1e21_V_per_m2": -7.84, "asymmetry": 0.59}, "F3": {"Vzz_1e21_V_per_m2": 11.5, "asymmetry": 0.11}}}, "structure": {"cell": {"a": 4.098, "b": 6.768, "c": 8.292}, "sites": [["In", "2a", 0, 0, 0], ["Ge", "2c", 0.5, 0.5, 0], ["F", "2b", 0, 0.5, 0.5], ["F", "4g", 0, 0.307, 0], ["F", "4i", 0, 0, 0.2502]], "relaxed_in": "r²SCAN", "starting_structure": "a guess, made by putting other elements into a known structure and scaling its cell"}, "ground_state": {"method": "r²SCAN", "program": "dft", "energy_above_hull_meV_per_atom": 145, "magnetic_order": "none"}, "notes_on_the_results": {"notes": ["By Löwdin's projections, In's p orbital along the axis of Vzz holds 0.31 electrons, and the two across it 0.33 each on average. These counts move charge from anions to cations, so they compare only between sites with like neighbours, and to about 0.03 electron. In our tests an imbalance of under 0.2 electron followed the gradient poorly."]}, "run_times": {"this_property": ["r²SCAN single point with electric field gradients (7 atoms, 360 k-points): 9 s on 4 vCPUs (AMD EPYC).", "r²SCAN single point (7 atoms, 360 k-points): 16 s on 4 vCPUs (AMD EPYC).", "Together these used 1.7 vCPU-minutes."]}}